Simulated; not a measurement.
{"material": "amorphous SiO₂/largely crystalline HfO₂ with an oxide layer of 50% B and 50% Bi", "family": "dipole layers between amorphous silica and largely crystalline hafnia", "design": {"dopant": "Bi", "codopant": "B", "share": 50}, "added_cations_1e14_per_cm2": {"B": 3.63, "Bi": 3.63}, "method": "Learned potentials made this structure. NEP89 quenched the two films, and PET-MAD relaxed them, and then, with every mass set to 25 u, melted the middle of the stack at 5000 K, held it at 3200 K for 4.5 ps, cooled it to 1400 K in 9 ps and then to 100 K, and relaxed it. r²SCAN at 500 eV (PAW, Γ point, dipole correction) then relaxed it for up to 12 steps, towards 0.12 eV/Å. Atoms tagged 0 stayed where the potentials put them, and those tagged 2 moved as one body. The undoped stacks' and crystalline oxides' values were calculated beforehand in the DFT code, with the same PAW files. A threshold shift is the vacuum step of a blank, which is the same stack with a layer of HfO₂, less this stack's.", "check_against_measurements": "This method missed its check: for six elements, differences between mean shifts were 0.32 V off, where 0.25 was allowed and predicting no change gives 0.44. That supports a large change's direction, and not its size. The other quantities are unchecked. No measured shift was compared for B. No measured shift was compared for Bi.", "limits": "There is no silicon channel, gate metal or fixed charge, and the layer was put at the interface by hand. The potentials have no explicit long-range electrostatics. PET-MAD's energies favour large dipoles more than r²SCAN's do, so it probably exaggerates differences between layers. The slab's free faces can set its gap. The melt's height is fixed by an assumed volume for each oxide, which the added thickness mostly repeats.", "note": "This is one small glass. Its step scatters from glass to glass by 0.6 to 1.2 V, depending on the layer, so only the mean of many is a prediction. A state's shares are as the DFT code divides it among the atoms, and another division would give other shares.", "zero_of_the_shifts": "The blank only adds HfO₂ to HfO₂, which should shift nothing, yet its vacuum step lies 0.26 ± 0.05 V from that of the stack with no layer, for an unknown cause. So the zero of these shifts is unsure by about that much, and those from the blank were mostly more negative than the measured ones.", "threshold_shift_of_all_cells_V": {"mean": -0.601, "standard_error": 0.066, "cells": 128, "mean_from_the_stack_with_no_layer": -0.336}, "r2SCAN": {"vacuum_step_hafnia_less_silica_eV": -1.083, "slab_gap_eV": 3.691, "highest_filled_state_shares": {"O": 0.95, "Si": 0.0, "Hf": 0.04, "Bi": 0.0, "B": 0.0}, "lowest_empty_state_shares": {"O": 0.38, "Si": 0.0, "Hf": 0.06, "Bi": 0.55, "B": 0.01}, "threshold_shift_V": -0.775, "largest_force_left_eV_per_angstrom": 0.114, "dopants": {"B": {"effective_coordination_number": 2.96, "oxygen_bond_angstrom": 1.367, "share_of_its_oxygens_on_Si": 0.3, "share_of_its_oxygens_on_Hf": 0.3}, "Bi": {"effective_coordination_number": 3.53, "oxygen_bond_angstrom": 2.151, "share_of_its_oxygens_on_Si": 0.07, "share_of_its_oxygens_on_Hf": 0.79}}, "Si_O_Si_bridges": 46, "oxygens_on_one_Si": 4, "O_O_bonds": 0}, "structure_from_the_learned_potentials": {"cell_angstrom": [10.5, 10.5, 29.0], "elements": "O O Si O Si O O O O O Si Si O O O O O O O Si O O Si O O O O O Si O O O O Si O Si O Si O O Si O O O Si O O O Si O Si Si Si Si Si O O O O O O O O O Si Si Si Si O Si O Si Hf O O O Hf Hf O O O O O O Hf Hf O O O O O O O O O O O O O O O Hf Hf O O Hf Hf O O Hf Hf O O O Hf O O Hf Hf Hf O Hf O O O O O Hf O O Hf Hf O Hf O O O O Hf Hf O O Hf Hf O O Bi O O O O Bi Bi O B O O B O Bi B B O O", "tags": "00010011011110000011101100110101000001010110010010111111110011111000000011221221212122212111122122222211211112222122112211212112221121111212111211111111111111111111", "positions_angstrom": [[3.497, 2.172, 6.154], [4.709, 10.22, 8.48], [0.591, 2.062, 8.515], [7.511, 2.606, 9.051], [2.102, 1.363, 6.164], [1.678, 7.81, 5.056], [0.981, 2.062, 10.066], [4.118, 4.564, 12.605], [9.574, 1.588, 8.172], [8.692, 0.523, 10.388], [6.881, 3.956, 9.552], [10.414, 5.468, 11.612], [5.605, 3.901, 10.554], [1.025, 2.388, 5.498], [9.637, 4.157, 6.246], [4.038, 8.484, 5.708], [7.383, 0.137, 8.123], [5.687, 0.768, 6.314], [4.519, 8.498, 10.694], [5.005, 5.153, 11.4], [10.45, 6.037, 10.098], [10.448, 8.305, 8.789], [4.715, 0.997, 9.496], [8.004, 4.728, 10.406], [1.365, 6.654, 7.436], [8.922, 6.267, 7.867], [8.195, 7.321, 10.178], [2.29, 7.796, 9.719], [2.509, 8.99, 5.814], [7.576, 1.401, 12.56], [2.26, 10.498, 5.288], [3.611, 0.504, 10.607], [4.19, 7.248, 8.084], [8.236, 1.189, 8.991], [9.948, 6.637, 5.521], [6.011, 10.142, 7.455], [7.526, 5.428, 5.827], [3.858, 7.411, 9.688], [5.747, 3.474, 6.228], [5.504, 10.148, 12.411], [4.978, 2.168, 6.768], [9.001, 5.98, 12.317], [0.078, 3.889, 11.707], [4.911, 2.234, 8.411], [9.001, 5.64, 6.375], [9.063, 8.029, 14.338], [5.216, 6.1, 6.188], [1.629, 1.094, 7.712], [0.834, 2.464, 11.622], [0.963, 3.523, 7.875], [4.118, 9.782, 11.616], [9.49, 7.018, 9.189], [6.041, 1.153, 12.117], [3.659, 3.059, 13.087], [7.794, 6.112, 11.221], [4.076, 5.984, 10.387], [6.289, 6.114, 11.842], [2.309, 2.586, 12.292], [6.573, 4.87, 8.281], [2.074, 9.091, 7.366], [6.097, 2.568, 18.157], [5.993, 1.207, 10.478], [10.322, 1.38, 12.272], [4.977, 2.153, 12.795], [8.921, 0.63, 11.99], [6.244, 4.941, 6.674], [4.938, 7.596, 6.716], [1.471, 7.997, 8.362], [6.199, 8.6, 6.988], [1.042, 6.544, 5.837], [1.518, 5.007, 5.553], [0.704, 3.779, 6.273], [9.894, 9.099, 19.807], [4.579, 10.483, 20.298], [6.366, 6.611, 22.129], [9.866, 4.088, 21.939], [4.5, 6.46, 18.353], [8.116, 5.496, 22.421], [8.112, 9.375, 23.875], [8.038, 7.949, 20.143], [6.366, 4.087, 21.937], [8.083, 2.761, 19.786], [2.866, 6.611, 22.131], [10.123, 2.397, 18.189], [4.615, 5.497, 22.421], [1.114, 0.248, 22.407], [8.119, 6.936, 23.941], [1.158, 0.007, 20.318], [9.865, 1.368, 22.121], [0.292, 2.144, 14.845], [2.637, 7.878, 18.075], [0.343, 8.32, 12.733], [2.799, 5.294, 18.256], [4.613, 9.376, 23.879], [4.616, 6.936, 23.944], [1.109, 5.254, 20.242], [6.363, 9.339, 21.926], [4.614, 4.122, 23.89], [9.866, 6.614, 22.119], [4.614, 1.68, 23.936], [9.866, 9.342, 21.924], [6.366, 8.086, 23.512], [2.877, 9.074, 19.816], [6.69, 7.959, 18.063], [2.866, 9.337, 21.925], [8.128, 6.485, 18.669], [9.904, 3.803, 19.756], [1.173, 2.733, 20.136], [8.204, 10.478, 20.005], [1.114, 5.496, 22.42], [9.866, 8.084, 23.506], [1.116, 4.122, 23.892], [1.115, 1.68, 23.938], [4.569, 2.706, 20.154], [2.866, 8.085, 23.512], [2.865, 1.363, 22.12], [1.6, 1.134, 16.456], [4.571, 1.301, 18.7], [9.866, 2.83, 23.519], [6.365, 2.829, 23.517], [2.894, 2.532, 18.204], [1.214, 1.268, 18.671], [8.114, 4.122, 23.894], [8.151, 5.19, 20.275], [2.864, 4.087, 21.936], [0.794, 7.367, 16.402], [4.639, 7.969, 19.742], [4.614, 0.247, 22.405], [1.111, 6.935, 23.941], [6.365, 1.364, 22.123], [6.297, 3.898, 19.791], [2.863, 3.92, 19.831], [8.115, 1.68, 23.94], [1.606, 9.261, 16.634], [0.164, 10.034, 18.085], [6.296, 5.384, 18.43], [1.151, 7.94, 20.113], [1.114, 9.375, 23.878], [1.043, 6.558, 18.594], [8.115, 0.25, 22.406], [2.917, 10.404, 18.252], [9.79, 7.64, 18.441], [6.394, 9.156, 19.744], [2.865, 2.829, 23.515], [4.533, 5.24, 20.245], [0.291, 10.156, 15.248], [7.99, 1.355, 18.178], [9.902, 5.174, 18.24], [1.102, 6.063, 12.539], [8.051, 6.51, 16.438], [8.922, 9.692, 12.705], [6.478, 7.93, 15.975], [9.802, 6.346, 15.306], [6.079, 10.483, 18.222], [1.292, 7.352, 12.945], [2.988, 9.299, 15.172], [4.872, 6.77, 16.421], [0.608, 0.948, 15.414], [3.36, 3.017, 14.667], [1.771, 3.258, 15.96], [9.642, 8.698, 13.298], [2.828, 8.889, 13.906], [3.02, 9.662, 12.779], [2.423, 7.588, 13.64]]}, "structure_after_r2SCAN": {"cell_angstrom": [10.5, 10.5, 29.0], "elements": "O O Si O Si O O O O O Si Si O O O O O O O Si O O Si O O O O O Si O O O O Si O Si O Si O O Si O O O Si O O O Si O Si Si Si Si Si O O O O O O O O O Si Si Si Si O Si O Si Hf O O O Hf Hf O O O O O O Hf Hf O O O O O O O O O O O O O O O Hf Hf O O Hf Hf O O Hf Hf O O O Hf O O Hf Hf Hf O Hf O O O O O Hf O O Hf Hf O Hf O O O O Hf Hf O O Hf Hf O O Bi O O O O Bi Bi O B O O B O Bi B B O O", "tags": "00010011011110000011101100110101000001010110010010111111110011111000000011221221212122212111122122222211211112222122112211212112221121111212111211111111111111111111", "positions_angstrom": [[3.497, 2.172, 6.154], [4.709, 10.22, 8.48], [0.591, 2.062, 8.515], [7.51, 2.607, 9.049], [2.102, 1.363, 6.164], [1.678, 7.81, 5.056], [0.982, 2.08, 10.069], [4.14, 4.596, 12.589], [9.574, 1.588, 8.172], [8.701, 0.552, 10.385], [6.897, 3.962, 9.552], [10.458, 5.522, 11.633], [5.617, 3.908, 10.547], [1.025, 2.388, 5.498], [9.637, 4.157, 6.246], [4.038, 8.484, 5.708], [7.383, 0.137, 8.123], [5.687, 0.768, 6.314], [4.538, 8.52, 10.674], [5.03, 5.169, 11.383], [10.47, 6.063, 10.106], [10.448, 8.305, 8.789], [4.719, 0.999, 9.491], [8.024, 4.726, 10.409], [1.365, 6.654, 7.436], [8.922, 6.267, 7.867], [8.204, 7.32, 10.17], [2.296, 7.806, 9.716], [2.509, 8.99, 5.814], [7.571, 1.444, 12.554], [2.26, 10.498, 5.288], [3.611, 0.521, 10.599], [4.19, 7.248, 8.084], [8.236, 1.189, 8.991], [9.948, 6.637, 5.521], [6.011, 10.142, 7.455], [7.526, 5.428, 5.827], [3.862, 7.424, 9.684], [5.747, 3.474, 6.228], [5.489, 10.17, 12.42], [4.978, 2.168, 6.768], [9.027, 6.003, 12.319], [0.147, 3.947, 11.702], [4.911, 2.234, 8.411], [9.001, 5.64, 6.375], [8.987, 8.195, 14.35], [5.216, 6.1, 6.188], [1.629, 1.094, 7.712], [0.858, 2.504, 11.627], [0.963, 3.523, 7.875], [4.116, 9.793, 11.6], [9.498, 7.018, 9.187], [6.039, 1.17, 12.114], [3.682, 3.099, 13.078], [7.822, 6.116, 11.222], [4.096, 6.002, 10.38], [6.314, 6.119, 11.831], [2.342, 2.605, 12.284], [6.573, 4.87, 8.281], [2.074, 9.091, 7.366], [5.995, 3.069, 18.11], [5.996, 1.2, 10.476], [10.314, 1.446, 12.275], [4.989, 2.177, 12.8], [8.923, 0.692, 11.978], [6.244, 4.941, 6.674], [4.938, 7.596, 6.716], [1.471, 7.997, 8.362], [6.199, 8.6, 6.988], [1.042, 6.544, 5.837], [1.518, 5.007, 5.553], [0.704, 3.779, 6.273], [9.789, 9.604, 19.76], [4.476, 11.011, 20.239], [6.262, 7.141, 22.072], [9.762, 4.618, 21.883], [4.411, 6.974, 18.328], [8.012, 6.026, 22.365], [8.008, 9.905, 23.818], [7.908, 8.478, 20.099], [6.262, 4.617, 21.881], [7.98, 3.27, 19.726], [2.762, 7.141, 22.074], [10.004, 2.883, 18.135], [4.512, 6.027, 22.364], [1.01, 0.778, 22.35], [8.015, 7.466, 23.885], [1.046, 0.53, 20.254], [9.761, 1.898, 22.064], [0.336, 2.578, 14.695], [2.554, 8.384, 18.04], [0.318, 8.366, 12.791], [2.704, 5.8, 18.207], [4.509, 9.906, 23.822], [4.512, 7.465, 23.888], [0.997, 5.76, 20.188], [6.259, 9.869, 21.869], [4.51, 4.652, 23.834], [9.762, 7.144, 22.063], [4.51, 2.21, 23.879], [9.762, 9.872, 21.867], [6.263, 8.616, 23.455], [2.776, 9.59, 19.777], [6.511, 8.421, 18.028], [2.762, 9.867, 21.868], [8.003, 6.998, 18.651], [9.806, 4.314, 19.695], [1.082, 3.239, 20.059], [8.096, 11.007, 19.934], [1.011, 6.026, 22.363], [9.762, 8.614, 23.45], [1.012, 4.652, 23.835], [1.011, 2.21, 23.881], [4.443, 3.213, 20.082], [2.762, 8.615, 23.455], [2.761, 1.893, 22.063], [1.492, 1.56, 16.403], [4.464, 1.8, 18.63], [9.762, 3.36, 23.462], [6.261, 3.359, 23.461], [2.782, 3.04, 18.087], [1.098, 1.766, 18.601], [8.01, 4.652, 23.837], [8.07, 5.696, 20.222], [2.76, 4.617, 21.879], [0.688, 7.807, 16.425], [4.53, 8.484, 19.727], [4.51, 0.777, 22.349], [1.007, 7.465, 23.885], [6.261, 1.893, 22.066], [6.189, 4.388, 19.745], [2.754, 4.435, 19.775], [8.011, 2.21, 23.883], [1.51, 9.732, 16.595], [0.065, 10.507, 18.022], [6.189, 5.869, 18.406], [1.056, 8.461, 20.067], [1.01, 9.905, 23.821], [0.958, 7.071, 18.56], [8.011, 0.78, 22.349], [2.821, 10.906, 18.195], [9.679, 8.121, 18.435], [6.271, 9.67, 19.698], [2.761, 3.359, 23.459], [4.421, 5.758, 20.189], [0.236, 10.588, 15.139], [7.878, 1.855, 18.12], [9.818, 5.665, 18.15], [1.135, 6.14, 12.562], [7.927, 6.93, 16.471], [8.914, 9.736, 12.627], [6.377, 8.344, 15.92], [9.726, 6.609, 15.476], [5.962, 10.974, 18.155], [1.274, 7.416, 13.029], [2.893, 9.584, 15.137], [4.772, 7.199, 16.365], [0.565, 1.38, 15.295], [3.408, 3.118, 14.662], [1.831, 3.658, 15.867], [9.605, 8.778, 13.29], [2.766, 9.004, 13.935], [2.997, 9.628, 12.724], [2.349, 7.682, 13.806]]}, "run_times": ["melt and quench of 2 cells with the learned potential PET-MAD, 64 runs (164 atoms): 2,165 to 8,249 s each on 4 vCPUs (AMD EPYC, Intel Xeon).", "r²SCAN relaxation, 128 runs (164 atoms): 113 to 926 s each on 16 vCPUs (AMD EPYC, Intel Xeon).", "HSE06 single point, 4 runs (164 atoms): 850 to 1,168 s each on 16 vCPUs (Intel Xeon)."]}